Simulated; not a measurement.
{"formula": "MgSiN2", "space_group": "Pna2_1", "property": "point defect", "of": {"defect": "Yb on Mg's site"}, "method": {"name": "r²SCAN supercell at one k-point, searched from several starting structures in PBEsol, relaxed in VASP, given its energies by single points in our DFT code, corrected for its size, and set against HSE06's band edges", "program": "VASP 6.6.1 for the supercells' structures, with our DFT code for their energies, our DFT code for the band edges and the permittivity, and pydefect 0.10.1 for the correction", "known_error": "Levels of a 4f shell weren't checked against measurement, but in r²SCAN Eu's lay 1.1 and 2.9 eV nearer the valence band, in two crystals, than an empirical model of spectra puts them; formation energies were 0.5 eV off for Schottky and Frenkel pairs, nearly all in halides, and a like calculation of neutral oxygen vacancies was 0.8 eV off. All those tests but the oxygen vacancies' had VASP's energies for the supercells, and not our DFT code's. The cells weren't relaxed again in our DFT code, which would usually change the energies only slightly. A capture's relaxation and emission peak are more sensitive to that."}, "notes": ["Charges from +2 to −4 were calculated, in a supercell of 64 atoms whose images lie 9.7 Å apart. There, at one mean-value k-point, away from Γ, VASP relaxed 23 defect structures with PBEsol, and then, with r²SCAN, the best at each charge that the defect held. A relaxation stops, often at its first step in the second functional, once it is predicted to gain under 4 meV more in the first or 8 meV in the second, and that gain is counted. One that runs out of steps may have up to 50 meV left. The size correction (after Kumagai and Oba) uses a static permittivity of 7.5 to 9.3 by axis.", "Where Yb has a partly filled d or f shell, its levels are less sure, since r²SCAN misplaces such a shell. Spin–orbit coupling is left out, though it is strong in the f shell of Yb.", "The remaining notes are on the crystal's structure and ground state.", "The gap in r²SCAN is typically 20 to 30% too narrow, by our tests."], "caution": "Some of these results are doubtful; see the notes after them.", "structure": {"cell": {"a": 5.271, "b": 6.454, "c": 4.985}, "sites": [["Mg", "4a", 0.0846, 0.1228, 0], ["Si", "4a", 0.0701, 0.6255, 0.0124], ["N", "4a", 0.0484, 0.5953, 0.3594], ["N", "4a", 0.1094, 0.1557, 0.423]], "relaxed_in": "r²SCAN", "starting_structure": "a calculated one from the Materials Project"}, "values": {"host_band_gap_eV": 5.53, "stable_charges": null, "transition_levels": [{"charges": "+1/0", "above_valence_band_eV": 2.6, "below_conduction_band_eV": 2.93}], "formation_energy_with_fermi_level_at_valence_band_top_eV": {"+2": null, "+1": -1.68, "0": 0.92, "-1": 6.76, "-2": 12.8}, "formation_energy_with_fermi_level_in_mid_gap_eV": 0.92, "growth_for_these_energies": {"favours_the_defect": "most", "chemical_potentials_from_elements_at_0_K_eV": {"Yb": -1.43, "Mg": -1.05}, "in_equilibrium_with": ["solid Si₃N₄ from the Materials Project", "solid YbSi₂ from the Materials Project", "solid Yb₂SiN₃ (structure by analogy)"]}, "unpaired_electrons": {"+1": 1, "0": 0}, "capture_of_a_carrier": {"charge_before": 1, "captures": "electron", "zero_phonon_line_eV": 2.93, "relaxation_energy_eV": 0.54, "mean_phonon_energy_meV": 88, "huang_rhys_factor": null, "classical_barrier_to_nonradiative_capture_eV": null, "emission_peak_if_radiative_eV": 2.39, "emission_width_at_300_K_eV": 0.53}}, "ground_state": {"method": "r²SCAN", "program": "our DFT code", "energy_above_hull_meV_per_atom": 0, "magnetic_order": "none"}, "notes_on_the_results": {"notes": ["Aligned by the mean electrostatic potential, HSE06's valence-band top lies 0.67 eV below r²SCAN's, and its conduction-band bottom 0.09 eV above r²SCAN's, whose gap is 4.78 eV with the supercell's settings. Unless it is said below, a deep level stays put while those edges move, so its depth changes by that edge's shift.", "The formation energies and levels are from single points in our DFT code with r²SCAN, at the same k-point, on the structures that VASP relaxed: the perfect cell's and the defect's at charges of +2, +1, 0, −1, −2, −3 and −4. The elements' energies are our DFT code's too, as the chemical potentials are. The structures, the spins, the orbitals that decide which states count and the relaxation that follows a capture are VASP's. So are r²SCAN's own gap and band edges above.", "No negative state was found to be stable in the gap (though the crossing (0/−1) lies only 0.31 eV inside the conduction band).", "At a charge of 0, it has 4 N at 2.24 to 2.30 Å, where Mg had 4 N at 2.07 to 2.12 Å. At a charge of +1, with one unpaired electron and 89% of the atoms' spin on one Yb, it has 4 N at 2.17 to 2.25 Å, where Mg had 4 N at 2.07 to 2.12 Å.", "At a charge of +1 the defect can capture an electron from the conduction-band bottom, which frees 2.93 eV. The atoms then move, by 1.1 amu^½ Å in mass-weighted distance, and give 0.54 eV to phonons, so the emission peaks at 2.39 eV. Of that relaxation, 0.28 eV is the correction for the cell's size, mostly for the ions' polarisation beyond it. The motion and its forces are only those within the cell. By the forces that set off that motion, the phonons' mean energy is 88 meV. That makes the band 0.51 eV wide at half its height in the cold, and 0.53 eV at 300 K. The classical barrier to capture and the Huang–Rhys factor are too sensitive to the small forces that were left on the initial structure to be given. Any error in HSE06's gap passes into these energies. Stiff modes rule the phonons' mean energy, so a Huang–Rhys factor made from it would be a lower bound. This isn't the light of a transition within Yb's own d or f shells, which wasn't calculated. In our tests in GaN, this method's emission peaks were 0.15 to 0.9 eV too low.", "With the Fermi level at the valence-band top, the formation energy is 19.54 eV at a charge of −3 and 26.26 eV at −4. By these runs those charges are never stable, and in a larger cell the defect may not keep them.", "N₂ is taken as no richer than at 1000 K and 1 bar, and all else is at 0 K. With the Fermi level near enough to the valence-band top its energy is below zero, so it would form until it had pushed the Fermi level back.", "At a charge of +2, where it isn't stable, the last carriers may be the band's own, which only so small a cell holds near the defect. An electron that might trap itself beside it wasn't sought. Only the nearest neighbours are listed, so longer bonds may be left out. HSE06 often makes so wide a gap too narrow, by a few tenths of an eV or, in the widest, by over 2 eV, so levels may lie further from one edge or both than is given, and one just inside the true gap may be missed. The edges' error also passes into the formation energies of charged states, and of those with a shallow or localised carrier.", "With two or more holes, this defect may have a lower structure than the search found, since the atoms around it can then bond or move in more ways than were tried. So the values that this is likeliest to change aren't given, and the others are for the structures that were found.", "The remaining notes are on the crystal's structure and ground state.", "Learned potentials relaxed some other structures of this formula and put them higher, and DFT didn't calculate them, so one may still be lower."]}, "run_times": {"this_property": ["Our DFT code, r²SCAN single point, 9 runs: from 8 s (16 atoms, 72 k-points) to 4.7 min (64 atoms, 1 k-point, spin-polarised, charged cell) on 4 vCPUs (Intel Xeon), summing to 12 min.", "Our DFT code, HSE06 single point with band energies (16 atoms, 36 k-points, bands at 1 k-point): 19 s on 16 vCPUs (AMD EPYC).", "Our DFT code, r²SCAN single point with band energies (16 atoms, 108 k-points, bands at 4 k-points): 9 s on 4 vCPUs (AMD EPYC).", "Our DFT code, r²SCAN DFPT Γ-point phonons, permittivity and Born charges with their ground state (16 atoms, 72 k-points, 288-point k-mesh for the field's response in a reduced basis): 4.5 min on 16 vCPUs (AMD EPYC).", "pydefect, finite-size charge corrections, 29 runs: 2 to 3 s each on 4 vCPUs, summing to 61 s.", "Its runs, timed or not, include those on the perfect crystal, and any on an element, but not those behind its hull of competing phases."]}}